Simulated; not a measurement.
{"formula": "LiGaS2", "space_group": "Pna2_1", "property": "the gap's shift by zero-point motion and by warming, and its slope", "method": {"name": "the gap with temperature, starting from the crystal as relaxed in r²SCAN", "program": "VASP 6.6.1; our DFT code; the learned potential PET-OMAD; the learned potential PET-MAD", "settings": {"functional": "r2SCAN"}, "run_in": "r²SCAN", "by_quantity": ["band gap: r²SCAN's gap plus its shift to 300 K, by r²SCAN's harmonic phonons, and in part a learned potential's expansion of a structure that it relaxed and DFT didn't", "slope of the gap with temperature, zero-point shift of the gap: r²SCAN's harmonic phonons, and in part a learned potential's expansion of a structure that it relaxed and DFT didn't"], "in_general": "Second-order perturbation theory (Allen, Heine and Cardona, non-adiabatic) shifts the ground state's band edges by PBEsol's or r²SCAN's harmonic phonons, corrected for long polar waves. Thermal expansion comes from a learned potential, which relaxes the crystal itself, and its effect from the ground state's method. Anharmonicity, spin–orbit coupling and excitons are omitted. PBE's zero-point shifts mostly lie within 25% of measured ones (Miglio and others, 2020), and slopes are usually too gentle. A run that names no functional takes r²SCAN where the tool allows that for the crystal, and otherwise PBEsol. In our tests on 15 crystals, r²SCAN's zero-point shifts were 40% over measured ones at the median. PBEsol's shifts are ABINIT's or Quantum ESPRESSO 7.5's, with our own pseudopotentials. r²SCAN's are VASP's, from displaced supercells. Our scripts join the sums and work out α, the expansion, supercells' force constants and, outside ABINIT, the longest waves."}, "caution": "Some of these results are doubtful; see the notes after them.", "values": {"zero-point_shift_of_the_gap_with_r²SCAN's_phonons_in_meV": -255, "shift_of_the_gap_at_300_K_from_the_static_crystal's_with_r²SCAN's_phonons_in_meV": -460, "change_of_the_gap_with_temperature_near_300_K_with_r²SCAN's_phonons_in_meV/K": -1.077, "change_of_the_gap_with_temperature_near_300_K_at_a_fixed_lattice_with_r²SCAN's_phonons_in_meV/K": -0.933, "zero-point_shift_of_the_gap_at_a_fixed_lattice_with_r²SCAN's_phonons_in_meV": -212, "shift_of_the_gap_at_300_K_at_a_fixed_lattice_with_r²SCAN's_phonons_in_meV": -396, "band_gap_at_300_K_with_r²SCAN's_phonons_in_eV": 3.2, "Fröhlich_coupling_α_of_the_more_strongly_coupled_carrier_with_r²SCAN's_phonons": 1.5}, "structure": {"cell": {"a": 6.532, "b": 7.87, "c": 6.244}, "sites": [["Li", "4a", 0.0854, 0.1224, 0], ["Ga", "4a", 0.0734, 0.626, 0.0037], ["S", "4a", 0.0663, 0.6163, 0.3699], ["S", "4a", 0.0944, 0.1363, 0.3892]], "relaxed_in": "r²SCAN", "starting_structure": "a measured one from the Crystallography Open Database"}, "notes_on_the_results": {"notes": ["The gap with temperature, by the non-adiabatic theory of Allen, Heine and Cardona in VASP, with r²SCAN's electrons and harmonic phonons in the ground state's own cell. Between the ground state's band edges this calculation has a gap of 3.65 eV.", "At a fixed lattice, zero-point motion moves the valence edge (at Γ) by +94 meV and the conduction edge (at Γ) by −118, and so the gap by −212. At 300 K these are +159, −237 and −396 meV.", "For comparison, the long-range field of polar phonons alone would bind a hole by 73 meV (α = 1.5, with ⟨√m⟩² = 1.2 electron masses), and an electron by 43 meV (α = 0.89, with ⟨√m⟩² = 0.41 electron masses). That is Fröhlich's αħω, with ε∞ = 4.5, ε₀ = 7.2 and a mean polar phonon of 49 meV. The Born charges and ε∞ are by perturbation theory in our DFT code, with r²SCAN.", "The phonons' mean energy is 32 meV. The atoms' root mean square displacements along one axis at 0 and 300 K are, in pm: Li 9.1 and 13.8; S 5.3 and 10.3; Ga 4.4 and 9.7.", "The thermal expansion is by the quasi-harmonic approximation to first order, in the learned potential PET-OMAD, on a structure that the potential relaxed and DFT didn't. Put on the ground state's own cell, it changes the volume by +1.16% at 0 K and +1.79% at 300 K, by which temperature it has changed a by +0.32%, b by +1.09% and c by +0.37%. In r²SCAN that moves the gap by −42 and −64 meV, with a slope of −0.144 meV/K near 300 K. A second learned potential, PET-MAD, gives its own expansion, likewise of a structure that it relaxed, by which the gap in r²SCAN moves by −36 and −50 meV, with a slope of −0.105 meV/K. Such potentials' expansions are typically 10 to 20% off measurement, and they often err on which axis expands more.", "In all, the gap lies −255 meV from the static crystal's at 0 K, and −460 meV at 300 K. Near 300 K it changes by −1.077 meV/K: −0.933 by vibrations and −0.144 by expansion. With r²SCAN's static gap of 3.66 eV, that leaves 3.20 eV at 300 K.", "The phonons were calculated in one supercell, of 64 atoms and with one wave vector for its electrons, and interpolated to a mesh of 12×10×12, with a correction for longer polar waves. Halving that mesh moves the shifts at 0 and 300 K by 15 and 1 meV, and the slope by 0.09 meV/K. The sum's broadening, of 20 meV, makes the polar phonons' part of the slope a tenth or two too steep. The interpolation has the atoms' dipoles but not their quadrupoles, which overstates the piezoelectric coupling to sound, and can steepen the gap's fall by a few hundredths of a meV/K."], "on_the_method": {"caveats": ["A second learned potential, PET-MAD, gives its own expansion, likewise of a structure that it relaxed, by which the gap in r²SCAN moves by −36 and −50 meV, with a slope of −0.105 meV/K. Such potentials' expansions are typically 10 to 20% off measurement, and they often err on which axis expands more."]}}, "run_times": {"this_calculation": ["Our DFT code, r²SCAN single point, 8 runs (16 atoms): from 7 s (36 k-points) to 14 s (120 k-points) on 4 vCPUs (AMD EPYC), summing to 1.7 min.", "Our DFT code, r²SCAN DFPT permittivity and Born charges with their ground state (16 atoms, 36 k-points, further k-points of its own for the field's response): 17 s on 16 vCPUs (AMD EPYC).", "The learned potential PET-OMAD, relaxation, and quasi-harmonic phonons in supercells (16-atom unit cell): 3.0 min on 4 vCPUs (AMD EPYC).", "Our DFT code, r²SCAN single point with band energies, 7 runs (16 atoms, 36 k-points, bands at 47 k-points): 7 to 14 s each on 16 vCPUs (AMD EPYC), summing to 62 s.", "Our DFT code, r²SCAN single point with band energies, 2 runs (16 atoms, 36 k-points, bands at 15 k-points): 8 to 9 s each on 4 vCPUs (AMD EPYC).", "The learned potential PET-MAD, relaxation, and quasi-harmonic phonons in supercells (16-atom unit cell): 3.5 min on 4 vCPUs (AMD EPYC)."]}}